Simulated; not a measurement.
{"formula": "SrPdAuGa2", "space_group": "P4/nmm", "property": "orbital make-up of the electronic states", "method": {"name": "r²SCAN, with Löwdin's projections of the states", "program": "our DFT code", "known_error": "In our tests on 61 crystals, our DFT code and VASP agreed within 0.05 eV on a centre and 1 point on a share nine times in ten, but another choice of orbitals often changes a share by 10 to 60% of itself, and typically moves a centre by 0.1 eV, or by 0.3 for an early metal's d and 0.7 for a metal's p."}, "notes": ["Our DFT code projects the states on free atoms' orbitals, made orthogonal by Löwdin's method, and our own script averages over energy, so counts and shares are approximate.", "A shell's centre is the mean energy of the middle 80% of its filled states, over all its element's atoms, and its marks are the means around their 10% and 90% points. Its count includes its share of the bonds, so a formally empty shell has one too.", "Energies are from the Fermi level, and states are counted down to −12 eV, or −17 for Ga 4s and Ga 4p. A shell may have gaps between its marks, so its centre is a mean and needn't be a level. Weight in a distant band can pull a mark far out, and the centre too.", "Densities of states are of both spins, and are converged to about 5%, except beside narrow peaks and in dips. Those at the Fermi level are averaged over about 0.1 eV, so beside a steep edge they take in its tail.", "The rest of the states lies in shells that aren't named, such as most elements' outer s, or in no orbital, as between the atoms. Most metals' empty p shells aren't projected on, so their neighbours' counts and shares take in part of that weight.", "The empty d shell of Sr is projected on for the shares, and not for the counts.", "The d shell of Sr is wide enough to take in part of the neighbours' states, so its weight at the Fermi level can be too high.", "These states are calculated without spin–orbit coupling, which would split Au 5d."], "values": {"filled_shells": {"Pd 4d": {"electrons_per_atom": 9.3, "centre_eV": -3.44, "lower_mark_eV": -4.6, "upper_mark_eV": -2.3}, "Au 5d": {"electrons_per_atom": 9.6, "centre_eV": -4.96, "lower_mark_eV": -6.2, "upper_mark_eV": -3.7}, "Ga 4s": {"electrons_per_atom": 1.4, "centre_eV": -6.35, "lower_mark_eV": -8.5, "upper_mark_eV": -1.5}, "Ga 4p": {"electrons_per_atom": 2.3, "centre_eV": -2.79, "lower_mark_eV": -6.3, "upper_mark_eV": -0.3}}, "states_at_the_fermi_level_per_eV_per_atom": 0.47, "mean_states_per_eV_per_atom_in_ranges_from_the_fermi_level": {"−1.5 to 0 eV": 0.4, "−0.3 to 0 eV": 0.48, "0 to 0.3 eV": 0.51, "0 to 1.5 eV": 0.41}, "shares_at_the_fermi_level_percent": {"Ga 4p": 52, "Sr 4d": 22, "Pd 4d": 9, "Ga 4s": 5, "Au 5d": 4, "the rest": 8}, "states_at_the_fermi_level_per_eV_per_atom_of_its_element": {"Sr 4d": 0.52, "Pd 4d": 0.21, "Au 5d": 0.1, "Ga 4s": 0.056, "Ga 4p": 0.6}}, "structure": {"origin_choice": 2, "cell": {"a": 4.509, "c": 10.183}, "sites": [["Sr", "2c", 0.25, 0.25, 0.2506], ["Pd", "2c", 0.25, 0.25, 0.6195], ["Au", "2a", 0.75, 0.25, 0], ["Ga", "2b", 0.75, 0.25, 0.5], ["Ga", "2c", 0.25, 0.25, 0.8653]], "relaxed_in": "r²SCAN", "starting_structure": "a calculated one from the Open Quantum Materials Database"}, "ground_state": {"method": "r²SCAN", "program": "our DFT code", "energy_above_hull_meV_per_atom": 31, "magnetic_order": "none"}, "notes_on_the_results": {"notes": ["Within 1.5 eV of the Fermi level the density of states, per eV and atom and averaged over about 0.1 eV, is highest (0.52) at +0.20 eV. Within 1.5 eV of the Fermi level it is lowest (0.26) at −1.30 eV.", "The remaining notes are on the crystal's structure and ground state.", "The crystal lies 31 meV per atom above another structure of this formula, one from OQMD in space group P4/nmm too but with its atoms arranged differently."]}, "run_times": {"this_property": ["Our DFT code, r²SCAN single point with density of states, 2 runs (10 atoms, 256 k-points, 1,575-point k-mesh for the density of states): 14 to 19 s each on 16 vCPUs.", "Of these, the runs added for the analysis of the shells (methods run: r²SCAN) used 3.7 vCPU-minutes.", "Of these, the runs added for the analysis of the Fermi level (methods run: r²SCAN) used 5.1 vCPU-minutes.", "A calculation may also rest on runs that weren't added for it."]}}